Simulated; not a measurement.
{"formula": "V6AlAs", "space_group": "Pm-3", "property": "magnetic moments under pressure", "method": {"name": "r²SCAN, from cells of slightly less and more volume with the shape and atoms relaxed, at 0 K", "program": "dft", "known_error": "In our tests of r²SCAN on three strongly magnetic metals, the net moment's fall with pressure was within 12% of the measured one in two of them, but three times too small in YFe₂, and in 29 crystals whose d ln m/d ln V was 1 or more, another meta-GGA found no magnetic order in half, and typically differed by a factor of two in the rest."}, "caution": "The crystal's structure or ground state is in some doubt; see the notes after the results.", "values": {"log_moment_slope_with_log_volume": -0.34, "hydrostatic_bulk_modulus_GPa": 187}, "structure": {"cell": {"a": 4.746}, "sites": [["V", "6f", 0.2524, 0, 0.5], ["Al", "1a", 0, 0, 0], ["As", "1b", 0.5, 0.5, 0.5]], "relaxed_in": "r²SCAN", "starting_structure": "a calculated one, made by putting other elements into a structure from the Materials Project or the Crystallography Open Database and relaxing it with the learned potential PET-OMat"}, "ground_state": {"method": "r²SCAN", "program": "dft", "energy_above_hull_meV_per_atom": 50, "magnetic_order": "ferromagnetic", "kind_of_order_is_decided_in_this_method": false}, "notes_on_the_results": {"notes": ["With 2% less and more volume (steps of 0.02 in ln V), and the shape and atoms relaxed, in the same magnetic order, the pressure changes by +3.89 and −3.59 GPa, which is a bulk modulus of 187 GPa.", "The integral of the spin density's size, which is 0.18 μB per atom, changes by +0.60% when squeezed and by −0.77% when stretched, so d ln m/d ln V is −0.34. The net moment changes by +0.010 and −0.012 μB per formula unit.", "The remaining notes are on the crystal's structure and ground state.", "The magnetic order is undecided, since the lowest states are too close to rank with confidence. DFT often gives a metal weak moments that the real one lacks, so this one's may not be real."]}, "run_times": {"this_property": ["r²SCAN relaxation in a fixed cell, 3 runs (8 atoms, 864 k-points, spin-polarised, 3 steps): 9 to 15 s each on 16 vCPUs (AMD EPYC), summing to 38 s."]}}